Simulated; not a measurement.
{"formula": "Mg4Ag2In5", "space_group": "P2/m", "property": "optical response and colour of a metal", "method": {"name": "r²SCAN", "program": "dft", "known_error": "In our tests on 21 metals, its reflectance near 633 nm missed the measured one by 4 percentage points in the median, but by 19 to 28 in copper, TiN and AuAl₂, and in an earlier test by 38 in VN."}, "notes": ["The spectrum is that of independent particles, without local fields or spin–orbit coupling. The free electrons' damping isn't calculated, but taken as 0.1 eV. The transitions between bands are smeared by 0.1 eV, and their lifetimes, which would smooth peaks and dips, are left out.", "A reflectance is a flat surface's at normal incidence, and the colour is that of its mirror reflection in daylight. They and ε are means over polarisations. The film is free-standing and has that mean ε, and the sunlight is AM1.5G. The sphere is far smaller than the wavelength, and a value for a range is a mean over photon energy.", "The lowest plasmon is taken as the first energy at which ε₁ rises through zero with an ε₂ under 2, or under 5 if that zero is sharp. The strongest peak of energy loss can lie far higher. Over 8 eV ε₁ often grazes zero, so the plasmon can be many eV wide, and another zero could have counted. Its energy hasn't been tested against measurement."], "values": {"unscreened_plasma_energy_of_free_electrons_eV": 6.39, "least_unscreened_plasma_energy_over_polarisations_eV": 5.65, "polarisation_of_plasmon_and_onset": "in the direction in which the crystal conducts best", "lowest_plasmon_eV": 10.75, "interband_onset_eV": null, "reflectance_percent": {"450 nm": 82, "550 nm": 84, "633 nm": 86, "650 nm": 86}, "permittivity_at_633_nm": {"ε1": -32, "ε2": 18}, "interband_ε2": {"0.5 eV": 148, "0.75 eV": 104, "1 eV": 81, "1.25 eV": 52, "1.5 eV": 33, "2 eV": 16, "3 eV": 6.6, "5 eV": 1.6}, "plasmonic_quality_−ε1/ε2_at_633_nm": 1.8, "colour_CIELAB": {"L*": 93, "a*": 0, "b*": 1, "C*": 2}, "sunlight_absorbed_by_an_opaque_piece_percent": 15, "daylight_through_a_10_nm_film_percent": 18, "width_of_hyperbolic_range_eV": 0.0, "absorption_of_a_small_sphere_in_water_um2_per_um3": {"400 to 700 nm": 7.3, "700 to 1350 nm": 1.3}, "mean_interband_ε2_from_800_to_2500_nm": 79}, "structure": {"cell": {"a": 7.763, "b": 3.23, "c": 9.59, "beta": 92.75}, "sites": [["Mg", "2m", 0.2714, 0, 0.577], ["Mg", "2m", 0.2986, 0, 0.1348], ["Ag", "2n", 0.4179, 0.5, 0.3655], ["In", "1b", 0, 0.5, 0], ["In", "2n", 0.043, 0.5, 0.329], ["In", "2n", 0.352, 0.5, 0.8615]], "relaxed_in": "r²SCAN", "starting_structure": "a calculated one from the Alexandria database"}, "ground_state": {"method": "r²SCAN", "program": "dft", "energy_above_hull_meV_per_atom": 0, "magnetic_order": "none"}, "notes_on_the_results": {"notes": ["The free electrons' plasma energy is 6.39 eV (7.3 along b, 6.0 at 40° from a and 5.6 at 38° from c). The plasmon is given for light polarised in the direction in which the crystal conducts best. With the transitions between bands, the lowest plasmon lies at 10.75 eV, where that polarisation's ε₁ rises through zero and ε₂, with the free electrons' part, is 0.46.", "For light polarised in the direction in which the crystal conducts best, the ε₂ of the transitions between bands is already over 1 at 0.3 eV, the lowest energy that is looked at, so no onset is given. A clear window, in which it stays under 1 just above the plasmon, is looked for only where the plasmon lies under 5 eV.", "At 633 nm, depending on the polarisation, the reflectance runs from 84 to 88%, a contrast of 4 points.", "The absorption of a small sphere of it in water has no strong, clear peak between 0.5 and 5 eV, but rises to 219 μm² per μm³ by 5 eV. The sphere's plasmon needs ε₁ near −3.5 and a small ε₂."]}, "run_times": {"this_property": ["r²SCAN single point with independent-particle optics (11 atoms, 264 k-points, 132-point k-mesh for the optics, 143 bands, k·p interpolation between the k-points): 51 s on 16 vCPUs (AMD EPYC)."]}}